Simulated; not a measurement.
{"formula": "Ba8IrAg2Au", "space_group": "P2/m", "property": "Bader charges", "method": {"name": "r²SCAN, with Bader's analysis of the density", "program": "our DFT code", "known_error": "In our tests on over 100 crystals, our DFT code's and VASP's mean charges of an element differed by 0.01 e in the median, and by about 0.3 e at most, in perchlorates, where our DFT code's match a calculation with all the electrons."}, "notes": ["A Bader charge is not an oxidation state: in a salt it's usually smaller, and in an alloy it also counts how the atoms share the space.", "Our own script averages the atoms' charges, and gives any maximum of the density on a bond between two like atoms of a non-metal or metalloid to those atoms.", "Electrons between the atoms, as in an electride, count as an atom's unless the density has a maximum there.", "The values leave out spin–orbit coupling."], "values": {"mean_charges_e": {"Ba": 0.89, "Ir": -2.23, "Ag": -1.59, "Au": -1.74}, "mean_basin_volumes_Å3": {"Ba": 45.1, "Ir": 50.2, "Ag": 56.7, "Au": 55.8}}, "structure": {"cell": {"a": 7.706, "b": 9.605, "c": 7.84, "beta": 90.13}, "sites": [["Ba", "2m", 0.2597, 0, 0.2947], ["Ba", "2n", 0.2795, 0.5, 0.3139], ["Ba", "4o", 0.2073, 0.2336, 0.8256], ["Ir", "1a", 0, 0, 0], ["Ag", "2l", 0.5, 0.2425, 0.5], ["Au", "1b", 0, 0.5, 0]], "relaxed_in": "r²SCAN", "starting_structure": "a calculated one from the Alexandria database"}, "ground_state": {"method": "r²SCAN", "program": "our DFT code", "energy_above_hull_meV_per_atom": 25, "magnetic_order": "none"}, "run_times": {"this_property": ["Our DFT code, r²SCAN single point with Bader charges (12 atoms, 150 k-points): 27 s on 16 vCPUs (AMD EPYC)."]}}